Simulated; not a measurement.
{"formula": "Sr2Ca2SbAsO", "space_group": "I4mm", "property": "lattice thermal conductivity", "of": {"temperature_K": 600}, "method": {"name": "the phonons' Boltzmann equation with three-phonon, four-phonon and isotope scattering, and wave-like tunnelling between branches, on forces from r²SCAN+rVV10", "program": "The DFT code, phono3py 4.13 and FourPhonon 1.3, with our own scripts for the force constants", "known_error": "In our test of r²SCAN near 300 K on 7 crystals with such strongly damped phonons, it was typically a factor of 1.4 from the measured value, and mostly too low."}, "notes": ["Sb and As are ordered here on sites with like surroundings, over which a real sample may mix them at random. The conductivity is the ordered model's. Scattering by disorder is left out, so the disordered alloy's may be several times lower, above all where it mixes unlike masses.", "The conductivity is a mean over directions, for the perfect lattice as it is at 0 K, whether or not that survives to this temperature.", "The force constants were fitted to the forces in 148 randomly displaced supercells, with Born charges found by perturbation theory with r²SCAN.", "The strongest bonds set the cubic forces' share, which says little of a loosely held atom.", "The carriers' medians are weighted by the heat that each mode carries, and that of the free path needn't be the product of the other two. These medians follow whichever modes still carry the heat, so more scattering can raise them.", "Branches are counted from the lowest at each wavevector.", "The phonons' mesh has 1,350 wavevectors, and a listed mode's share of the heat is that of all its equivalent wavevectors together. The modes nearest Γ also stand for the longer waves that the mesh misses, so their shares, and those of the lowest frequencies, depend on the mesh. The four-phonon rates are sampled at random, so the lifetime and share of a mode that is scattered mostly that way can be far off.", "Tunnelling between branches is in the conductivity, and is left out of the shares of the heat and of the medians.", "An element's sites are numbered in the order in which the structure lists them.", "Wavevectors q are in the reciprocal axes of the conventional cell.", "The values leave out spin–orbit coupling.", "The remaining notes are on the crystal's structure and ground state.", "The gap in r²SCAN+rVV10 is typically 20 to 30% too narrow, by our tests.", "With spin–orbit coupling a gap in r²SCAN+rVV10 is usually too narrow, so it needn't be nearer the real one than the gap without."], "caution": "Some of these results are doubtful; see the notes after them.", "values": {"conductivity_W_per_m_K": 1.8, "conductivity_by_axis_W_per_m_K": {"a": 2.2, "b": 2.2, "c": 1.1}, "isotopically_pure_conductivity_W_per_m_K": 1.8, "conductivity_in_100_nm_grains_W_per_m_K": 1.5, "conductivity_by_axis_within_one_100_nm_grain_W_per_m_K": {"a": 1.8, "b": 1.8, "c": 0.81}, "frequency_below_which_heat_is_carried_in_100_nm_grains_cm-1": {"50%": 63, "90%": 241}, "percent_of_heat_by_the_lowest_three_branches_in_100_nm_grains": 57, "lattice_thermal_diffusivity_mm2_per_s": 1.2, "isochoric_heat_capacity_MJ_per_m3_K": 1.57, "heat_carriers": {"median_free_path_nm": 15, "median_speed_km_per_s": 2.6, "median_lifetime_ps": 5.5, "percent_of_heat_capacity_that_carries_half_the_heat": 1.1}, "frequency_below_which_heat_is_carried_cm-1": {"50%": 52, "90%": 222}, "percent_of_heat_by_frequency_cm-1": {"0 to 50": 49, "50 to 100": 28, "100 to 150": 6, "150 to 200": 5, "200 to 250": 5, "250 to 300": 3, "over 300": 5}, "percent_of_heat_by_branch": {"1": 25, "2": 21, "3": 20, "4": 4, "5": 6, "6": 1, "7 to 21": 22}, "modes_that_carry_the_most_heat": [{"branch": 1, "at": "q = (1/15, 0, 0)", "equivalent_wavevectors": 4, "frequency_cm-1": 13, "speed_km_per_s": 2.8, "lifetime_ps": 100, "percent_of_heat": 5.2}, {"branch": 3, "at": "q = (1/15, 0, 0)", "equivalent_wavevectors": 4, "frequency_cm-1": 24, "speed_km_per_s": 4.9, "lifetime_ps": 26, "percent_of_heat": 4.0}, {"branch": 3, "at": "q = (1/15, 0, 1/3)", "equivalent_wavevectors": 8, "frequency_cm-1": 38, "speed_km_per_s": 4.4, "lifetime_ps": 12, "percent_of_heat": 3.5}, {"branch": 3, "at": "q = (1/15, 1/15, 1/3)", "equivalent_wavevectors": 8, "frequency_cm-1": 45, "speed_km_per_s": 4.5, "lifetime_ps": 9.0, "percent_of_heat": 2.2}, {"branch": 2, "at": "q = (1/15, 0, 1/3)", "equivalent_wavevectors": 8, "frequency_cm-1": 24, "speed_km_per_s": 3.0, "lifetime_ps": 16, "percent_of_heat": 2.1}, {"branch": 3, "at": "q = (2/15, 1/15, 1/3)", "equivalent_wavevectors": 16, "frequency_cm-1": 59, "speed_km_per_s": 4.2, "lifetime_ps": 5.7, "percent_of_heat": 2.0}, {"branch": 1, "at": "q = (0, 0, 1/3)", "equivalent_wavevectors": 2, "frequency_cm-1": 18, "speed_km_per_s": 2.6, "lifetime_ps": 54, "percent_of_heat": 1.8}, {"branch": 2, "at": "q = (0, 0, 1/3)", "equivalent_wavevectors": 2, "frequency_cm-1": 18, "speed_km_per_s": 2.6, "lifetime_ps": 54, "percent_of_heat": 1.8}], "heat_capacity_weighted_anharmonic_linewidth_percent_of_frequency": 4.5, "that_linewidth_without_four_phonon_scattering_percent": 2.7, "cubic_forces_at_classical_thermal_displacements_percent_of_harmonic": 22, "four_phonon_percent_of_heat_carrying_phonons_scattering": 19, "tunnelling_percent_of_conductivity": 10}, "structure": {"cell": {"a": 4.679, "c": 16.557}, "sites": [["Sr", "2a", 0, 0, 0], ["Sr", "2a", 0, 0, 0.3387], ["Ca", "4b", 0, 0.5, 0.1601], ["Sb", "2a", 0, 0, 0.7981], ["As", "2a", 0, 0, 0.5336], ["O", "2a", 0, 0, 0.1564]], "relaxed_in": "r²SCAN+rVV10", "starting_structure": "a calculated one from the Open Quantum Materials Database"}, "ground_state": {"method": "r²SCAN+rVV10", "program": "dft", "energy_above_hull_meV_per_atom": 8, "magnetic_order": "none"}, "notes_on_the_results": {"notes": ["The conductivity would be 29% higher without four-phonon scattering, and 1% lower in the relaxation-time approximation.", "Our own correction for the longest sound waves, which phono3py's mesh samples poorly, gives 10% of the conductivity.", "The grains' walls are taken to scatter every phonon. The conductivity in grains includes 0.18 W/(m K) of tunnelling, which was calculated again with the walls' scattering added to the modes' widths. The values by axis within one grain include tunnelling.", "Tunnelling isn't calculated again for the mean values without four-phonon scattering and with one isotope of each element, but is held at 0.18 W/(m K).", "By the fitted force constants, the lowest optical mode at Γ is 80 cm⁻¹, moving the atoms mostly perpendicular to c, with 54% of its kinetic energy on Sr (40% on Sr1 and 14% on Sr2), 32% on Sb and 13% on As; and the lowest mode of the waves that double the cell, at the zone-boundary point q = (0, 0, 1), is 43 cm⁻¹, moving the atoms mostly perpendicular to c, with 34% of its kinetic energy on Sb, 27% on Sr (15% on Sr2 and 12% on Sr1), 20% on Ca and 16% on As. A mode can be low because its atoms are heavy, so these shares needn't show which atom is held most loosely.", "At 600 K its phonons are strongly damped. Heat then also shifts their frequencies, which is left out, and can change the value by a third or more.", "A separate calculation of its harmonic spectrum, by frozen waves, found no imaginary mode at its own wavevectors."]}, "run_times": {"this_property": ["Drawing of randomly displaced supercells: 1 s on 4 vCPUs (Intel Xeon).", "r²SCAN+rVV10 single point, 76 runs: from 9 s (28 atoms, 12 k-points) to 46 s (35 atoms, 3×3×3 k-mesh) on 16 vCPUs (AMD EPYC), summing to 16 min.", "r²SCAN+rVV10 single point, 76 runs: from 13 s (21 atoms, 12 k-points) to 22 s (28 atoms, 8 k-points) on 4 vCPUs (AMD EPYC), summing to 23 min.", "r²SCAN DFPT permittivity and Born charges with their ground state (7 atoms, 147 k-points, 588-point k-mesh for the density and further k-points of its own for the field's response): 59 s on 16 vCPUs (AMD EPYC).", "phono3py and FourPhonon, phonon Boltzmann transport with three-phonon scattering and randomly sampled four-phonon processes, after a fit of force constants to given forces (7 atoms, 1,350 three-phonon q-points): 3.0 min on 16 vCPUs (AMD EPYC).", "Together these used 6.8 vCPU-hours."]}}